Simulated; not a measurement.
{"formula": "YZn2Ge2", "space_group": "Cmcm", "property": "relaxed structure and formation energy", "method": {"name": "r²SCAN", "program": "dft", "known_error": "On alloys and other crystals with few anions or none in our tests, it missed measured formation enthalpies by 0.05 eV per atom and volumes by 1.5% on average. Its competing phases and elements may have used any of our builds. Put on one zero, their energies agreed within 0.13 meV per atom in nine of ten, but about one magnetic run in fifty ended in another state."}, "notes": ["The hull is built from a list of measured and predicted phases of these elements, in the same method. Most of those were relaxed by a learned potential and then loosely by DFT, which in a few left the potential's cell as it was.", "In our tests the cohesive energies of 22 transition metals missed by 0.4 eV per atom on average, and a compound carries its elements' errors in proportion.", "The states at the Fermi level are averaged over about 0.1 eV.", "A label such as Zn1 counts that element's sites, in the structure's order.", "The formation energy is relative to hcp Y (ferromagnetic in r²SCAN, unlike the real metal; the moments lower that metal by about 40 meV per Y atom), hcp Zn and diamond Ge.", "Our list of phases has no other structure of this formula, so none was compared."], "values": {"formation_energy_eV_per_atom": -0.404, "energy_above_hull_meV_per_atom": 82, "cohesive_energy_eV_per_atom": 3.37, "band_gap_eV": 0.0, "states_at_fermi_level_per_eV_per_atom": 0.26, "unenhanced_sommerfeld_coefficient_mJ_per_K2_per_mol_of_atoms": 0.62, "density_g_per_cm3": 6.6, "volume_Å3_per_atom": 18.37, "magnetic_order": "none", "dimensions_of_bonding": 3, "is_polar": false, "nearest_neighbours_Å": {"Zn–Ge": 2.58, "Ge–Ge": 2.81, "Y–Ge": 2.95}, "neighbours": {"Y": "8 Ge (4 at 2.95, 2 at 3.06 and 2 at 3.08 Å) and 4 Zn (2 at 3.23 and 2 at 3.27 Å) [distorted cuboctahedron]", "Zn1": "2 Ge at 2.58 Å, 8 Zn (2 at 2.68, 2 at 2.72 and 4 at 2.81 Å) and 2 Y at 3.23 Å", "Zn2": "2 Ge at 2.61 Å, 8 Zn (2 at 2.65, 2 at 2.68 and 4 at 2.81 Å) and 2 Y at 3.27 Å", "Ge1": "4 Zn (2 at 2.58 and 2 at 2.61 Å) and 4 Y at 2.95 Å", "Ge2": "4 Ge at 2.81 Å and 4 Y (2 at 3.06 and 2 at 3.08 Å)"}, "shortest_distances_of_other_pairs_Å": {"Y–Y": 3.98}, "lowest_mixture_of_other_formulas": [{"formula": "Y4Zn5Ge6", "space_group": "Cmc2_1", "share_of_atoms": 0.672, "formation_energy_eV_per_atom": -0.639, "structure_is_from": "the Materials Project"}, {"formula": "Y2Zn17", "space_group": "R-3m", "share_of_atoms": 0.197, "formation_energy_eV_per_atom": -0.283, "structure_is_from": "the Materials Project"}, {"formula": "Ge", "share_of_atoms": 0.131}], "energy_above_that_mixture_meV_per_atom": 82}, "structure": {"cell": {"a": 3.975, "b": 23.236, "c": 3.976}, "sites": [["Y", "4c", 0, 0.1495, 0.25], ["Zn", "4c", 0, 0.5398, 0.25], ["Zn", "4c", 0, 0.9622, 0.25], ["Ge", "4c", 0, 0.3893, 0.25], ["Ge", "4c", 0, 0.7505, 0.25]], "relaxed_in": "r²SCAN", "before_relaxation": {"source": "a calculated one from the Alexandria database", "space_group": "Cmcm", "cell": {"a": 4.036, "b": 22.887, "c": 4.041}, "sites": [["Y", "4c", 0, 0.1489, 0.25], ["Zn", "4c", 0, 0.5411, 0.25], ["Zn", "4c", 0, 0.961, 0.25], ["Ge", "4c", 0, 0.3834, 0.25], ["Ge", "4c", 0, 0.7498, 0.25]]}}, "notes_on_the_results": {"notes": ["DFT reaches this structure both by itself and after a learned potential has taken the relaxation's first steps. No distortion of lower symmetry was looked for, except any that an order of spins or orbitals brings, so the crystal may be unstable against one.", "No lower state came from starting with parallel spins.", "Its electrons could fill whole bands, but these overlap the next by at least 1.99 eV."]}, "run_times": {"relaxation_and_ground_state": ["The learned potential PET-MAD, first guess at the structure, which DFT may not use (10 atoms): 13 s on 4 vCPUs (Intel Xeon).", "r²SCAN single point, 6 runs (10 atoms): from 21 s (60 k-points, spin-polarised) to 41 s (560 k-points) on 4 vCPUs (Intel Xeon), summing to 2.8 min.", "r²SCAN relaxation, 2 runs (10 atoms): 10 s (200 k-points, 6 steps) and 24 s (560 k-points, 5 steps) on 16 vCPUs (Intel Xeon).", "r²SCAN relaxation (10 atoms, 100 k-points, 5 steps): 16 s on 4 vCPUs (Intel Xeon).", "r²SCAN single point with band energies (10 atoms, 240 k-points, bands at 270 k-points): 17 s on 16 vCPUs (Intel Xeon).", "Together these used 27 vCPU-minutes."]}}